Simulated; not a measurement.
{"formula": "CaSc2Ga4", "space_group": "Immm", "property": "orbital make-up of the electronic states", "method": {"name": "r²SCAN, with Löwdin's projections of the states", "program": "our DFT code", "known_error": "In our tests on 61 crystals, our DFT code and VASP agreed within 0.05 eV on a centre and 1 point on a share nine times in ten, but another choice of orbitals often changes a share by 10 to 60% of itself, and typically moves a centre by 0.1 eV, or by 0.3 for an early metal's d and 0.7 for a metal's p."}, "notes": ["Our DFT code projects the states on free atoms' orbitals, made orthogonal by Löwdin's method, and our own script averages over energy, so counts and shares are approximate.", "A shell's centre is the mean energy of the middle 80% of its filled states, over all its element's atoms, and its marks are the means around their 10% and 90% points. Its count includes its share of the bonds, so a formally empty shell has one too.", "Energies are from the Fermi level, and states are counted down to −17 eV. A shell may have gaps between its marks, so its centre is a mean and needn't be a level. Weight in a distant band can pull a mark far out, and the centre too.", "Densities of states are of both spins, and are converged to about 5%, except beside narrow peaks and in dips. Those at the Fermi level are averaged over about 0.1 eV, so beside a steep edge they take in its tail.", "The rest of the states lies in shells that aren't named, such as most elements' outer s, or in no orbital, as between the atoms. Most metals' empty p shells aren't projected on, so their neighbours' counts and shares take in part of that weight.", "The empty d shell of Ca is projected on for the shares, and not for the counts.", "The d shells of Ca and Sc are wide enough to take in part of the neighbours' states, so their weight in the filled states and at the Fermi level can be too high."], "structure": {"cell": {"a": 4.005, "b": 4.09, "c": 17.758}, "sites": [["Ca", "2a", 0, 0, 0], ["Sc", "4j", 0.5, 0, 0.3116], ["Ga", "4i", 0, 0, 0.429], ["Ga", "4j", 0.5, 0, 0.153]], "relaxed_in": "r²SCAN", "starting_structure": "a calculated one from the Alexandria database"}, "values": {"filled_shells": {"Sc 3d": {"electrons_per_atom": 1.7, "centre_eV": -1.38, "lower_mark_eV": -5.0, "upper_mark_eV": -0.2}, "Ga 4s": {"electrons_per_atom": 1.1, "centre_eV": -6.56, "lower_mark_eV": -8.8, "upper_mark_eV": -2.9}, "Ga 4p": {"electrons_per_atom": 2.6, "centre_eV": -2.31, "lower_mark_eV": -6.5, "upper_mark_eV": -0.5}}, "states_at_the_fermi_level_per_eV_per_atom": 0.6, "mean_states_per_eV_per_atom_in_ranges_from_the_fermi_level": {"−1.5 to 0 eV": 0.68, "−0.3 to 0 eV": 0.6, "0 to 0.3 eV": 0.62, "0 to 1.5 eV": 0.52}, "shares_at_the_fermi_level_percent": {"Sc 3d": 55, "Ga 4p": 33, "Ca 3d": 7, "Ga 4s": 2, "the rest": 3}, "states_at_the_fermi_level_per_eV_per_atom_of_its_element": {"Ca 3d": 0.31, "Sc 3d": 1.15, "Ga 4s": 0.019, "Ga 4p": 0.34}}, "ground_state": {"method": "r²SCAN", "program": "our DFT code", "energy_above_hull_meV_per_atom": 51, "magnetic_order": "none"}, "notes_on_the_results": {"notes": ["Within 1.5 eV of the Fermi level the density of states, per eV and atom and averaged over about 0.1 eV, is highest (0.75) at −1.35 eV. Within 1.5 eV of the Fermi level it is lowest (0.39) at +1.45 eV."]}, "run_times": {"this_property": ["Our DFT code, r²SCAN single point with density of states, 2 runs (7 atoms, 9×9×9 k-mesh, 17×17×17 k-mesh for the density of states): 30 to 35 s each on 16 vCPUs (AMD EPYC).", "Of these, the runs added for the analysis of the shells (methods run: r²SCAN) used 9.3 vCPU-minutes.", "Of these, the runs added for the analysis of the Fermi level (methods run: r²SCAN) used 8.0 vCPU-minutes.", "A calculation may also rest on runs that weren't added for it."]}}